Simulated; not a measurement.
{"formula": "Y4GeSbSe2", "space_group": "P2/m", "property": "Bader charges", "method": {"name": "r²SCAN+rVV10, with Bader's analysis of the density", "program": "our DFT code", "known_error": "In our tests on over 100 crystals, our DFT code's and VASP's mean charges of an element differed by 0.01 e in the median, and by about 0.3 e at most, in perchlorates, where our DFT code's match a calculation with all the electrons."}, "notes": ["Sites are numbered by element in the order of the structure's list, and are given only where an element's atoms differ by 0.05 e or more.", "A Bader charge is not an oxidation state: in a salt it's usually smaller, and in an alloy it also counts how the atoms share the space.", "Our own script averages the atoms' charges, and gives any maximum of the density on a bond between two like atoms of a non-metal or metalloid to those atoms.", "Electrons between the atoms, as in an electride, count as an atom's unless the density has a maximum there.", "The values leave out spin–orbit coupling."], "structure": {"cell": {"a": 7.208, "b": 4.172, "c": 7.263, "beta": 109.41}, "sites": [["Y", "2m", 0.2485, 0, 0.7622], ["Y", "2n", 0.2412, 0.5, 0.2361], ["Ge", "1a", 0, 0, 0], ["Sb", "1f", 0, 0.5, 0.5], ["Se", "1e", 0.5, 0.5, 0], ["Se", "1g", 0.5, 0, 0.5]], "relaxed_in": "r²SCAN+rVV10", "starting_structure": "a calculated one from the Alexandria database"}, "values": {"mean_charges_e": {"Y": 1.74, "Ge": -2.12, "Sb": -1.8, "Se": -1.53}, "charges_of_unlike_sites_e": {"Se1": -1.55, "Se2": -1.5}, "mean_basin_volumes_Å3": {"Y": 16.3, "Ge": 35.0, "Sb": 39.0, "Se": 33.4}}, "ground_state": {"method": "r²SCAN+rVV10", "program": "our DFT code", "energy_above_hull_meV_per_atom": 35, "magnetic_order": "none"}, "run_times": {"this_property": ["Our DFT code, r²SCAN+rVV10 single point with Bader charges (8 atoms, 420 k-points): 16 s on 16 vCPUs (AMD EPYC)."]}}